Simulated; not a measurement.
{"formula": "BaNb2F12", "space_group": "P1", "property": "large polarons", "method": {"name": "r²SCAN, by Fröhlich's model and Feynman's solution of it, from the band masses, the Born charges and the vibrations at Γ", "program": "dft", "known_error": "In our tests on six simple semiconductors and halides, the electrons' coupling lay within 20% of the value that follows from measurements in five (listed by Devreese, arXiv:cond-mat/0004497) and was half of it in CuCl (whose measured phonon we took from memory), and holes, edges of d or f bands and compounds of Pb, Bi or Po weren't tested."}, "notes": ["Masses are in electron masses, at the polar phonons' energy from each band edge, and α is the Fröhlich coupling. The model leaves out short-range forces, which can trap a carrier whatever its α.", "The remaining notes are on the crystal's structure and ground state.", "The gap of a halide in r²SCAN is typically 25 to 35% too narrow, by our tests."], "caution": "Some of these results are doubtful; see the notes after them.", "values": {"electron_frohlich_coupling": 32.0, "electron_polaron_binding_meV": null, "electron_polaron_mass_m_e": null, "hole_frohlich_coupling": 28.9, "hole_polaron_binding_meV": null, "hole_polaron_mass_m_e": null, "mean_longitudinal_polar_phonon_meV": 39}, "structure": {"cell": {"a": 5.683, "b": 5.68, "c": 8.769, "alpha": 79.09, "beta": 85.63, "gamma": 62.79}, "sites": [["Ba", "1a", 0, 0, 0], ["Nb", "1a", 0.3573, 0.2681, 0.2209], ["Nb", "1a", 0.3333, 0.4605, 0.6364], ["F", "1a", 0.0032, 0.7093, 0.5547], ["F", "1a", 0.124, 0.1261, 0.2978], ["F", "1a", 0.2249, 0.6231, 0.261], ["F", "1a", 0.6496, 0.1953, 0.751], ["F", "1a", 0.4478, 1.0128, 0.0743], ["F", "1a", 0.279, 0.6889, 0.7812], ["F", "1a", 0.3731, 0.2385, 0.4745], ["F", "1a", 0.547, 0.4095, 0.0618], ["F", "1a", 0.5361, 0.5908, 0.5058], ["F", "1a", 0.7065, 0.0223, 0.2833], ["F", "1a", 1.1684, 0.2578, 0.7583], ["F", "1a", 1.0705, 0.4709, 0.0599]], "relaxed_in": "r²SCAN", "starting_structure": "a calculated one from the Open Quantum Materials Database"}, "ground_state": {"method": "r²SCAN", "program": "dft", "energy_above_hull_meV_per_atom": 26, "magnetic_order": "none"}, "notes_on_the_results": {"notes": ["ε∞ is 2.20 and ε₀ is 6.45, and 1/ε∞ − 1/ε₀, as a mean over directions, is 0.297. The longitudinal polar modes that screen most lie between 15 and 90 meV. One mean stands for them only roughly.", "Electrons, at Γ: the conductivity mass is 24, and α uses ⟨√m⟩² = 29. Summed over the polar modes, α is 32.03, and with a mean phonon of 40 meV the length √(ħ/2mω) is 1.8 Å. The polaron is bound by 4410 meV, and its mass is 890000. With the band's anisotropy, the coupling is taken to add to the polaron's mass as α = 37.04 would in a round band. By direction and band, the masses run from about 12 to 68 or more, so one mass stands for them only roughly. The polaron's binding and mass count as no value, since so strongly coupled a carrier may well trap itself and hop, which a large polaron's model doesn't describe.", "Holes, at Γ: the conductivity mass is 13, and α uses ⟨√m⟩² = 24. Summed over the polar modes, α is 28.90, and with a mean phonon of 40 meV the length √(ħ/2mω) is 2.0 Å. The polaron is bound by 3620 meV, and its mass is 950000. With the band's anisotropy, the coupling is taken to add to the polaron's mass as α = 43.71 would in a round band. By direction and band, the masses run from about 4.3 to 180 or more, so one mass stands for them only roughly. The polaron's binding and mass count as no value, since so strongly coupled a carrier may well trap itself and hop, which a large polaron's model doesn't describe.", "The remaining notes are on the crystal's structure and ground state.", "The crystal's relaxation moved far from the starting structure."]}, "run_times": {"this_property": ["r²SCAN DFPT Γ-point phonons, permittivity and Born charges with their ground state (15 atoms, 40 k-points, further k-points of its own for the field's response): 44 s on 16 vCPUs (Intel Xeon).", "r²SCAN single point with band energies (15 atoms, 40 k-points, bands at 189 k-points): 24 s on 16 vCPUs (Intel Xeon).", "Together these used 18 vCPU-minutes."]}}